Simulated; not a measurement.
{"formula": "VMo2Te4Se2", "space_group": "P3m1", "property": "magnetic ground state among collinear orders", "method": {"name": "r²SCAN+rVV10", "program": "dft", "known_error": "On metals of V to Ni other than oxides and halides in our tests, it told rightly whether a magnet has a net moment or is an antiferromagnet in 82 of 96, made strong magnets' net moments 14% too large on average, and gave moments to 13 of 22 that have no magnetic order. Its competing phases and elements may have used any of our builds. Put on one zero, their energies agreed within 0.13 meV per atom in nine of ten, but about one magnetic run in fifty ended in another state."}, "notes": ["The moments are spins alone, and a site's is that within a sphere whose radius is about 0.4 of its atom's shortest bond.", "A label such as Se1 counts that element's sites, in the structure's order.", "The values with spin–orbit coupling rest on a further run, with no atom moved and the spins started along c. All the others leave it out.", "The polarisation is averaged over about 0.1 eV.", "Moments that are too large can reverse the polarisation's sign, as they do in iron.", "In our tests, without rVV10, r²SCAN made most magnetic metals' net moments too large, a few by over half. A weak moment can be several times too large, and even a large one may not be real."], "caution": "Some of these results are doubtful; see the notes after them.", "values": {"magnetic_order": "ferromagnetic", "kind_of_order_is_decided_in_this_method": false, "net_moment_μB_per_formula_unit": 1.04, "magnetisation_T": 0.055, "site_moments_μB": {"V": 1.19, "Se1": -0.12, "Se2": -0.12}, "spin_polarisation_at_fermi_level_percent": 42, "with_spin_orbit": {"sizes_of_spin_moments_μB": {"V": 1.19}, "net_spin_moment_μB_per_formula_unit": 1.06}, "without_it_on_the_same_k_points": {"sizes_of_spin_moments_μB": {"V": 1.19}, "net_spin_moment_μB_per_formula_unit": 1.04}, "list_of_orders": [{"order": "spins opposed in none of the V–V pairs at 3.48 Å and all at 21.18 Å", "energy_meV_per_magnetic_atom": 0.0}, {"order": "parallel spins", "energy_meV_per_magnetic_atom": 0}, {"order": "spins opposed in none of the V–V pairs at 3.48 Å and half at 21.18 Å", "energy_meV_per_magnetic_atom": 0.0}, {"order": "spins opposed in 1/3 of the V–V pairs at 3.48 Å and none at 21.18 Å", "energy_meV_per_magnetic_atom": 47}]}, "structure": {"cell": {"a": 3.48, "c": 21.181}, "sites": [["V", "1a", 0, 0, 0], ["Mo", "1a", 0, 0, 0.347], ["Mo", "1b", "1/3", "2/3", 0.6845], ["Te", "1a", 0, 0, 0.5986], ["Te", "1a", 0, 0, 0.7704], ["Te", "1b", "1/3", "2/3", 0.2611], ["Te", "1b", "1/3", "2/3", 0.4329], ["Se", "1b", "1/3", "2/3", 0.073], ["Se", "1b", "1/3", "2/3", 0.9269]], "relaxed_in": "r²SCAN+rVV10", "starting_structure": "a calculated one from the Alexandria database"}, "ground_state": {"method": "r²SCAN+rVV10", "program": "dft", "energy_above_hull_meV_per_atom": 74}, "notes_on_the_results": {"notes": ["By their coarse meshes of k-points, the list's energies can be several meV off.", "The magnetic order is undecided, since the lowest states are too close to rank with confidence. One of them has opposed spins and no net moment, and the values are for another.", "This is the lowest state found from eight collinear starts. The list's distances and energies, per V, are from rougher runs with fewer k-points, on the structure relaxed from parallel spins. With the full k-points, and relaxed only where that promised a gain, the best other state lies within 0.1 meV per V of it. The list leaves out further states, from +113 up.", "The minority spin has a gap of 0.44 eV, with the Fermi level within 0.05 eV of its lower edge.", "The ground state's bands, in r²SCAN+rVV10, touch or overlap only slightly, and that functional can close a real gap."]}}